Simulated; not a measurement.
{"material": "amorphous Ta₈₂Ti₁₈ oxide", "nominal_atomic_percent": {"O": 70.67, "Ta": 24.05, "Ti": 5.28}, "how_its_cells_were_made": "The learned potential PET-MAD-S 1.6 cooled 6 melts of about 100 atoms (starting temperature 4000 to 4300 K) at 89 to 94 K/ps, with its pressure corrected to DFT's, to 45% of their starting temperature, and then to 300 K in a few ps. VASP, in r²SCAN+rVV10 without spin, then relaxed each glass's atoms and volume at 0 K. Springs kept the hot anions from pairing. So fast a quench leaves more disorder than a real glass has, and the composition may really crystallise or unmix.", "cell": "Number 5 of 6. One cell's values scatter about the glass's.", "atoms_in_the_cell": {"O": 70, "Ta": 24, "Ti": 5}, "structure": {"method": "A learned potential's quench, last relaxed in r²SCAN+rVV10 by our DFT code.", "cubic_cell_side_angstrom": 11.33, "positions_angstrom": {"O": [[2.95, 8.54, 7.98], [10.45, 7.71, 2.3], [5.82, 6.87, 1.06], [0.52, 2.65, 7.59], [0.3, 7.09, 8.19], [7.52, 10.08, 6.86], [9.58, 2.93, 6.21], [0.45, 1.01, 5.43], [6.97, 7.94, 5.25], [4.95, 7.38, 9.33], [0.39, 10.0, 3.23], [3.4, 0.21, 11.22], [5.01, 8.33, 3.11], [7.41, 6.73, 10.45], [8.76, 3.01, 11.17], [9.65, 7.45, 4.92], [9.49, 3.47, 8.74], [3.85, 5.61, 1.6], [1.6, 2.01, 9.99], [7.03, 4.18, 7.12], [9.86, 5.68, 11.1], [5.25, 3.83, 3.54], [0.59, 7.04, 0.49], [2.17, 6.56, 9.87], [9.26, 0.27, 0.86], [6.37, 9.66, 0.44], [1.48, 3.99, 5.21], [9.16, 7.94, 7.33], [7.13, 8.99, 9.34], [5.33, 5.8, 5.91], [2.22, 8.23, 2.27], [4.36, 4.97, 8.5], [10.07, 7.99, 10.01], [6.63, 1.18, 0.08], [5.21, 11.0, 9.57], [6.44, 5.89, 3.53], [0.46, 1.44, 1.62], [7.21, 4.76, 0.81], [5.04, 3.23, 1.24], [0.93, 7.07, 5.11], [2.2, 10.36, 5.4], [7.04, 2.54, 4.9], [3.51, 6.44, 4.06], [4.94, 10.99, 6.85], [9.61, 10.54, 4.93], [5.0, 3.2, 6.27], [8.08, 8.72, 3.29], [0.71, 5.2, 2.82], [8.15, 5.24, 5.29], [10.8, 2.88, 3.8], [6.7, 3.88, 9.57], [4.82, 0.54, 1.99], [0.06, 9.27, 6.43], [8.66, 5.75, 8.66], [4.3, 2.23, 9.02], [2.55, 2.75, 2.61], [10.54, 5.4, 6.55], [4.46, 1.45, 4.47], [8.07, 0.32, 9.32], [2.5, 11.18, 8.18], [10.48, 1.3, 10.22], [4.1, 8.49, 0.25], [0.36, 10.01, 0.37], [0.42, 4.65, 9.66], [6.51, 1.47, 7.5], [9.08, 5.68, 2.64], [2.7, 6.03, 6.8], [4.33, 8.58, 5.87], [11.1, 3.91, 0.97], [6.73, 11.16, 4.57]], "Ta": [[4.32, 2.22, 2.74], [10.86, 7.39, 6.41], [0.06, 2.82, 5.66], [3.34, 10.0, 6.82], [3.07, 0.96, 9.56], [8.13, 4.67, 10.48], [0.68, 3.22, 2.44], [10.63, 5.8, 1.64], [0.18, 6.51, 9.98], [6.67, 11.05, 8.24], [7.86, 9.79, 4.94], [5.35, 11.21, 0.27], [0.23, 10.5, 5.04], [8.95, 4.52, 7.03], [5.66, 4.95, 1.85], [3.35, 6.72, 8.47], [5.41, 3.52, 8.13], [6.38, 4.38, 5.15], [11.24, 2.89, 9.3], [3.93, 7.51, 1.85], [5.94, 8.0, 10.81], [5.17, 7.36, 4.82], [8.53, 7.71, 9.05], [0.52, 8.77, 1.77]], "Ti": [[8.3, 6.98, 3.84], [5.91, 1.33, 5.59], [2.16, 5.78, 5.1], [10.99, 0.4, 0.44], [8.42, 1.25, 10.89]]}}, "density": {"method": "The volume that VASP's r²SCAN+rVV10 gave after the learned potential's quench.", "known_error": "It was 4% from the measured density (root mean square) in 45 oxide glasses and dense films.", "g_per_cm3": 6.51}, "thermal_conductivity": {"method": "Calculated by the harmonic theory of Allen and Feldman, in r²SCAN+rVV10 without spin, by our plane-wave PAW DFT code. That relaxed the cell's atoms again at its volume, to 0.003 eV/Å, and found its force constants by perturbation theory, at 500 eV and Γ. They were interpolated to 4×4×4 wavevectors, with the long-ranged forces of the Born charges. A mode's diffusivity sums its couplings to the others by the heat flux, and we gave that sum's delta function a Gaussian's standard deviation of 1.1 meV, which is four spacings of the lower half of the modes. The modes have Bose–Einstein statistics, and the structure is frozen at every temperature. Anharmonicity, the long free paths of sound waves, any electrons' heat and a film's interfaces are left out.", "known_error": "It usually reads low, and it failed its check on films. For about 55 bulk oxide glasses at room temperature, it gave a median 0.8 of the measured value, and 0.65 to 1.1 for eight in ten. About a quarter of those were measured as diffusivities, which we multiplied by our own heat capacities. For 19 oxide and nitride films the median was 0.8 too, but that range was 0.5 to 1.6, and it predicted the changes between one laboratory's films no better than assuming none. In–Zn and In–Ga–Zn oxides read 0.45 to 0.75, and no oxide of Hf or Zr could be checked. Other temperatures are nearly unchecked, and the cold values can be much lower still, as Si₃N₄'s was at 100 K.", "cautions": ["Some of these results are doubtful; see the notes after them."], "at_300_k_w_per_m_k": 0.642, "along_x_y_and_z_at_300_k_w_per_m_k": [0.651, 0.632, 0.645], "by_temperature_w_per_m_k": {"100 K": 0.348, "150 K": 0.46, "200 K": 0.539, "250 K": 0.598, "300 K": 0.642, "400 K": 0.702, "500 K": 0.737, "600 K": 0.759}, "notes_on_the_results": {"cautions": ["In this cell, some interpolated modes away from Γ are imaginary, and are left out."]}}, "dielectric_response": {"method": "Perturbation theory in r²SCAN+rVV10 by our DFT code, on a shifted 2×2×2 mesh, with the ions' part from the harmonic modes at Γ. One soft mode can dominate that part in a cell.", "known_error": "These weren't themselves checked against measurements. In 356 oxide cells both constants were a median 2% above those of a method in VASP, whose static constant erred by about 25% against measured oxides. That one was 1.6 to 1.8 times too high for five of nine films with much La or Zr, and only 0.4 to 0.6 of the four highest measured constants, those of Nb₂O₅, SrTa₂O₆, LaLuO₃ and a bismuth borate.", "electronic_dielectric_constant": 4.12, "static_dielectric_constant": 19.0, "mean_born_charges_e": {"O": -2.45, "Ta": 6.12, "Ti": 4.91}}, "run_times": ["r²SCAN+rVV10 relaxation, perturbation theory with a field and Allen–Feldman sums in our DFT code (99 atoms): 607 s on 16 vCPUs (AMD EPYC)."]}